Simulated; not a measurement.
{"subject": "A step of wet etching: the Si–O bond of Si(OSiH₃)₂(SiH₃)–OSiH₃, attacked in water by HF with H₃O⁺, with 3 further water molecules", "context": "The cluster is a free molecule that stands for one site of silicon's native oxide, with no lattice to hold it. The etchant is met in acidified HF. Clusters and etchants are crossed systematically, so this needn't be a workable etch, and one step's rate isn't a film's etch rate.", "cluster_smiles": "[SiH3]O[Si:1]([SiH3])(O[SiH3])[O:2][SiH3]", "etchant_smiles": "[FH:3].[OH3+]", "numbered_atoms": "1 is the centre, 2 leaves it, and 3 or an atom like it attacks. Protons on N, O, S and halogens are free to move, so the names are of the starting forms.", "total_charge": 1, "method": {"search": "A learned potential (OrbMol-v2), with a correction for the solvent that we fitted to DFT, searched at random for the complexes, intermediates and saddles, with protons passing directly or by way of the other molecules. It kept only paths on which the named etchant breaks the named bond, though a water may bind the centre too, and which leave the cluster's other bonds whole. So an attack by another of the molecules, on another bond or on a capping group may be faster. Most of that search ran on a quicker network that we taught to copy the potential, which then refined the lowest. All structures are closed shells, so no path by way of radicals, or of the solid's own electrons and holes, was searched.", "structures_and_vibrations": "B3LYP-D4 in PySCF, in a C-PCM continuum of water with SMD's radii (but at least 2 Å for metals), then converged the lowest candidates, followed each saddle downhill to both its ends by relaxations in short steps, and gave the vibrations, by differences of its forces. Its basis is def2-SVP on H to F, and def2-TZVP on heavier atoms without the main groups' f functions, with diffuse functions on N, chalcogens and halogens. Every structure, vibration and energy here is from DFT or beyond. ", "energies": "Final energies are single points by PySCF, in the def2-TZVPD basis with density fitting, in SMD's continuum of water at 25 °C, with SMD18's radii for Br and I and at least 2 Å for each metal. Elements past Kr have def2's scalar-relativistic core potentials, and there is no other relativity, no spin–orbit coupling and no counterpoise correction. The second continuum is C-PCM, with 1.2 times the van der Waals radii (1.32 Å for H, and at least 2.4 Å for metals) and no surface tensions. The values in a vacuum are on the same structures. There most ions with two or more negative charges don't bind their last electrons, which only the basis holds in. CCSD(T) is a composite estimate of its basis limit in a vacuum, with ωB97M-V's solvation energy added: Hartree–Fock in quadruple zeta, MP2's correlation extrapolated from triple and quadruple zeta (both by PySCF), and Psi4's DLPNO-CCSD(T) less its local MP2 in triple zeta, with its normal cut-offs, but for a tight one on pairs and looser ones on triples. The bases are jun-cc-pV(n+d)Z for H, B to F and Al to Cl, cc-pwCVnZ for the d block, and aug-cc-pwCVnZ less its highest diffuse shell for the heavier p block, with core potentials from Cu on. The d block's outer cores and the heavier p block's d shells are correlated, and other cores are frozen. On 14 small reactions of ours, the local approximation was 0.014 eV (0.6% of their mean size) from canonical CCSD(T) on average, and at most 0.04 eV (3%), and bound every complex a little too weakly.", "charges_and_bond_orders": "Charges, Wiberg's bond orders (both in intrinsic atomic orbitals) and frontier levels are ωB97M-V's in SMD. Atoms are numbered by their lines in that point's own structure, and angles are in degrees.", "free_energies": "A free energy adds to each method's energy the zero-point and thermal terms of a rigid rotor and harmonic oscillator, with Grimme's free-rotor entropy for soft modes, at 1 mol/L. Each state is the lowest arrangement that was found for it, with no symmetry number or entropy of conformers, so values are for one bond. Changes of conformer and of hydrogen bonds, the moves of protons away from an intermediate's centre or within the reactants' and products' complexes, and a metal's uptake of water are all taken to be fast.", "barriers_and_rates": "The barrier is the largest rise in free energy along the path, from the separate reactants, their complex, or any intermediate that is reached before that rise's top. B3LYP-D4, with estimated thermal terms, judges which minima off the path are so reached. But where such a minimum seemed deep enough to raise the barrier, and its way in lay within about 30 kJ/mol of that top, ωB97M-V at 25 °C settles it for all methods. Every method's barrier is along the path that is lowest by ωB97M-V, which needn't be its own lowest. Rates are Eyring's, with no tunnelling or recrossing. The continuum is that of pure water at 25 °C at every temperature, which is a rough stand-in for a hot or concentrated bath, and its own entropy is counted in the energy. Bringing molecules together costs a gas's entropy here, so a barrier from the separate reactants probably grows too fast with temperature, by roughly 15 kJ/mol in 100 K, and these rates give no reliable activation energy."}, "known_errors": "These calculations missed their check against measurements, in every method. On 31 measured rates of molecules in water, ωB97M-V's barriers are 13 kJ/mol (17%) off on average, which is over a hundredfold in rate. It orders 49 of 53 clearly different pairs of molecules' rates rightly, but its differences are about as far off as the measured ones are large. Against 19 etch rates of Si, Ge and their compounds, each taken as one site's barrier, it's 27 kJ/mol (30%) off, and orders only 16 of 21 clear pairs rightly, so it doesn't predict selectivities. Its 22 activation energies are 30 kJ/mol (51%) too low on average. No molecule tested an oxidation, fluoride's attack on Si, or any bond of Si or Ge but Si–O, and nothing tested HfO₂, ZrO₂, a low-k film or any III–V compound but AlN. For Si–O bonds, ωB97M-V's barriers are 13 kJ/mol (19%) too high on average for four methylsiloxanes with H₃O⁺ and OH⁻, but 30 (30%) too low against six etch rates of silica. In our own tests, three new searches in place of the one, with an earlier and less thorough way of following them up, moved 102 barriers by 4 kJ/mol (6%) on average, 13 of them by over 10, and by at most 26. Converging and vibrating the structures again in a triple-zeta basis on every atom moved 21 smaller cases' barriers by 1.2 kJ/mol (1.4%) on average, and by at most 4. The forces leave out the grid's response. Adding it, on a finer grid, moved 34 structures' free energies by 0.3 kJ/mol on average (0.4% of a typical barrier), and by at most 3.", "separate_reactants": {"about": "The zero of every level is the cluster alone at 1 mol/L, and the etchant together with its waters at 1 mol/L, each in the continuum. That leaves out the coming together of HF and H₃O⁺ from a dilute bath, whose free energy is +21 kJ/mol by ωB97M-V at 1 mol/L, from three waters round each.", "cluster": {"centre": "Si3", "centre's_charge": 1.52, "centre's_neighbours": [{"atoms": "Si3–O7", "group": "O(Si), which leaves", "length_ang": 1.635, "bond_order": 0.73, "charge": -1.01, "hydrogen_bonds_accepted": 0}, {"atoms": "Si3–O2", "group": "O(Si)", "length_ang": 1.635, "bond_order": 0.73, "charge": -1.01, "hydrogen_bonds_accepted": 0, "angle_from_the_leaving_atom": 109}, {"atoms": "Si3–Si4", "group": "SiH₃", "length_ang": 2.328, "bond_order": 0.92, "charge": 0.35, "angle_from_the_leaving_atom": 110}, {"atoms": "Si3–O5", "group": "O(Si)", "length_ang": 1.635, "bond_order": 0.73, "charge": -1.01, "hydrogen_bonds_accepted": 0, "angle_from_the_leaving_atom": 109}], "highest_filled_eV": -10.285, "lowest_empty_eV": 0.799, "imaginary_modes_counted_as_real_per_cm": ["11i"]}, "etchant_with_its_waters": {"molecules": "HF + H₃O⁺ + 3 H₂O", "highest_filled_eV": -12.274, "imaginary_modes_counted_as_real_per_cm": ["30i"]}}, "mechanism": "associative: the centre takes a new group, and the bond breaks afterwards", "lowest_path_found": [{"point": "the reactants' complex", "molecules": "Si₅H₁₂O₃ + HF + H₃O⁺ + 3 H₂O", "free_energy_at_25_C_kJ_per_mol": {"ωB97M-V": 40.1, "PBE0-D3(BJ)": 36.3, "r²SCAN-D4": 39.8, "LC-ωPBE-D3(BJ)": 39.3, "ωB97M-V in C-PCM": 49.2}, "energy_without_thermal_terms_by_ωB97M-V_kJ_per_mol": -35.3, "centre": "Si3", "centre's_charge": 1.51, "centre's_neighbours": [{"atoms": "Si3–O7", "group": "O(Si), which leaves", "length_ang": 1.624, "bond_order": 0.75, "charge": -1.0, "hydrogen_bonds_accepted": 0}, {"atoms": "Si3–O2", "group": "O(Si)", "length_ang": 1.646, "bond_order": 0.71, "charge": -0.99, "hydrogen_bonds_accepted": 1, "angle_from_the_leaving_atom": 108}, {"atoms": "Si3–Si4", "group": "SiH₃", "length_ang": 2.336, "bond_order": 0.9, "charge": 0.33, "angle_from_the_leaving_atom": 112}, {"atoms": "Si3–O5", "group": "O(Si)", "length_ang": 1.646, "bond_order": 0.71, "charge": -1.0, "hydrogen_bonds_accepted": 1, "angle_from_the_leaving_atom": 107}]}, {"point": "saddle 1", "what": "Between the two ends of its descents, Si3–F9 forms, H28 moves from O10 to O5, H29 moves from O12 to O10 and H31 moves from F9 to O11.", "unstable_mode_per_cm": "555i", "that_mode_mostly_changes": ["O5–H28", "O10–H28"], "free_energy_at_25_C_kJ_per_mol": {"ωB97M-V": 63.0, "PBE0-D3(BJ)": 68.6, "r²SCAN-D4": 62.8, "LC-ωPBE-D3(BJ)": 64.9, "ωB97M-V in C-PCM": 72.8}, "energy_without_thermal_terms_by_ωB97M-V_kJ_per_mol": -6.5, "centre": "Si3", "centre's_charge": 1.5, "centre's_neighbours": [{"atoms": "Si3–O7", "group": "O(Si), which leaves", "length_ang": 1.648, "bond_order": 0.71, "charge": -1.0, "hydrogen_bonds_accepted": 0}, {"atoms": "Si3–O2", "group": "O(Si)", "length_ang": 1.655, "bond_order": 0.69, "charge": -1.0, "hydrogen_bonds_accepted": 0, "angle_from_the_leaving_atom": 117}, {"atoms": "Si3–Si4", "group": "SiH₃", "length_ang": 2.34, "bond_order": 0.9, "charge": 0.32, "angle_from_the_leaving_atom": 121}, {"atoms": "Si3–O5", "group": "O(Si)", "length_ang": 1.85, "bond_order": 0.44, "charge": -0.92, "hydrogen_bonds_accepted": 1, "angle_from_the_leaving_atom": 93}, {"atoms": "Si3–F9", "group": "F", "length_ang": 1.838, "bond_order": 0.38, "charge": -0.58, "hydrogen_bonds_accepted": 1, "angle_from_the_leaving_atom": 89}], "other_changing_bonds": [{"atoms": "O5–H28", "length_ang": 1.221, "bond_order": 0.4}, {"atoms": "F9–H31", "length_ang": 1.47, "bond_order": 0.17}, {"atoms": "O10–H28", "length_ang": 1.195, "bond_order": 0.43}, {"atoms": "O11–H31", "length_ang": 1.024, "bond_order": 0.65}, {"atoms": "O12–H29", "length_ang": 1.568, "bond_order": 0.17}], "other_imaginary_modes_counted_as_real_per_cm": ["15i"]}, {"point": "intermediate 1", "what": "an adduct", "molecules": "Si₅H₁₃O₃F + H₃O⁺ + 3 H₂O", "free_energy_at_25_C_kJ_per_mol": {"ωB97M-V": 45.2, "PBE0-D3(BJ)": 54.9, "r²SCAN-D4": 53.6, "LC-ωPBE-D3(BJ)": 50.2, "ωB97M-V in C-PCM": 52.6}, "energy_without_thermal_terms_by_ωB97M-V_kJ_per_mol": -32.4, "note": "It's the same molecule as intermediate 2, but for its conformer and any protons away from the centre, with a like group named as the one that leaves. So no saddle need be crossed between them.", "centre": "Si3", "centre's_charge": 1.52, "centre's_neighbours": [{"atoms": "Si3–O7", "group": "O(Si), which leaves", "length_ang": 1.672, "bond_order": 0.67, "charge": -0.98, "hydrogen_bonds_accepted": 1}, {"atoms": "Si3–O2", "group": "OH(Si)", "length_ang": 2.104, "bond_order": 0.27, "charge": -0.86, "hydrogen_bonds_accepted": 0, "angle_from_the_leaving_atom": 85}, {"atoms": "Si3–Si4", "group": "SiH₃", "length_ang": 2.332, "bond_order": 0.91, "charge": 0.34, "angle_from_the_leaving_atom": 120}, {"atoms": "Si3–O5", "group": "O(Si)", "length_ang": 1.643, "bond_order": 0.72, "charge": -1.0, "hydrogen_bonds_accepted": 0, "angle_from_the_leaving_atom": 114}, {"atoms": "Si3–F9", "group": "F", "length_ang": 1.687, "bond_order": 0.52, "charge": -0.61, "hydrogen_bonds_accepted": 0, "angle_from_the_leaving_atom": 95}]}, {"point": "intermediate 2", "what": "an adduct", "molecules": "Si₅H₁₃O₃F + H₃O⁺ + 3 H₂O", "free_energy_at_25_C_kJ_per_mol": {"ωB97M-V": 44.5, "PBE0-D3(BJ)": 54.1, "r²SCAN-D4": 52.8, "LC-ωPBE-D3(BJ)": 49.5, "ωB97M-V in C-PCM": 52.1}, "energy_without_thermal_terms_by_ωB97M-V_kJ_per_mol": -32.5, "note": "It's the same molecule as intermediate 1, but for its conformer and any protons away from the centre, with a like group named as the one that leaves. So no saddle need be crossed between them.", "centre": "Si3", "centre's_charge": 1.52, "centre's_neighbours": [{"atoms": "Si3–O7", "group": "OH(Si), which leaves", "length_ang": 2.108, "bond_order": 0.26, "charge": -0.86, "hydrogen_bonds_accepted": 0}, {"atoms": "Si3–O2", "group": "O(Si)", "length_ang": 1.673, "bond_order": 0.67, "charge": -0.98, "hydrogen_bonds_accepted": 1, "angle_from_the_leaving_atom": 84}, {"atoms": "Si3–Si4", "group": "SiH₃", "length_ang": 2.332, "bond_order": 0.91, "charge": 0.34, "angle_from_the_leaving_atom": 82}, {"atoms": "Si3–O5", "group": "O(Si)", "length_ang": 1.642, "bond_order": 0.72, "charge": -1.0, "hydrogen_bonds_accepted": 0, "angle_from_the_leaving_atom": 82}, {"atoms": "Si3–F9", "group": "F", "length_ang": 1.687, "bond_order": 0.53, "charge": -0.61, "hydrogen_bonds_accepted": 0, "angle_from_the_leaving_atom": 179}]}, {"point": "saddle 2", "what": "Between the two ends of its descents, Si3–O7 breaks.", "unstable_mode_per_cm": "63i", "that_mode_mostly_changes": ["Si3–O7"], "free_energy_at_25_C_kJ_per_mol": {"ωB97M-V": 52.6, "PBE0-D3(BJ)": 65.1, "r²SCAN-D4": 63.4, "LC-ωPBE-D3(BJ)": 61.0, "ωB97M-V in C-PCM": 59.0}, "energy_without_thermal_terms_by_ωB97M-V_kJ_per_mol": -24.1, "centre": "Si3", "centre's_charge": 1.51, "centre's_neighbours": [{"atoms": "Si3–O7", "group": "OH(Si), which leaves", "length_ang": 2.242, "bond_order": 0.21, "charge": -0.87, "hydrogen_bonds_accepted": 0}, {"atoms": "Si3–O2", "group": "O(Si)", "length_ang": 1.669, "bond_order": 0.68, "charge": -0.98, "hydrogen_bonds_accepted": 1, "angle_from_the_leaving_atom": 84}, {"atoms": "Si3–Si4", "group": "SiH₃", "length_ang": 2.331, "bond_order": 0.92, "charge": 0.36, "angle_from_the_leaving_atom": 83}, {"atoms": "Si3–O5", "group": "O(Si)", "length_ang": 1.639, "bond_order": 0.72, "charge": -1.0, "hydrogen_bonds_accepted": 0, "angle_from_the_leaving_atom": 80}, {"atoms": "Si3–F9", "group": "F", "length_ang": 1.678, "bond_order": 0.54, "charge": -0.61, "hydrogen_bonds_accepted": 0, "angle_from_the_leaving_atom": 178}], "other_imaginary_modes_counted_as_real_per_cm": ["84i", "14i"]}, {"point": "the products' complex", "molecules": "Si₄H₉O₂F + SiH₄O + H₃O⁺ + 3 H₂O", "free_energy_at_25_C_kJ_per_mol": {"ωB97M-V": 22.3, "PBE0-D3(BJ)": 25.5, "r²SCAN-D4": 28.5, "LC-ωPBE-D3(BJ)": 25.0, "ωB97M-V in C-PCM": 28.1}, "energy_without_thermal_terms_by_ωB97M-V_kJ_per_mol": -50.8, "centre": "Si3", "centre's_charge": 1.57, "centre's_neighbours": [{"atoms": "Si3–O7", "group": "OH(Si), which leaves", "length_ang": 3.53, "bond_order": 0, "charge": -0.87, "hydrogen_bonds_accepted": 1}, {"atoms": "Si3–O2", "group": "O(Si)", "length_ang": 1.638, "bond_order": 0.73, "charge": -1.0, "hydrogen_bonds_accepted": 1}, {"atoms": "Si3–Si4", "group": "SiH₃", "length_ang": 2.336, "bond_order": 0.92, "charge": 0.34}, {"atoms": "Si3–O5", "group": "O(Si)", "length_ang": 1.608, "bond_order": 0.76, "charge": -1.01, "hydrogen_bonds_accepted": 0}, {"atoms": "Si3–F9", "group": "F", "length_ang": 1.626, "bond_order": 0.61, "charge": -0.59, "hydrogen_bonds_accepted": 0}]}], "barrier": {"at_25_C_kJ_per_mol": {"ωB97M-V": 63.0, "PBE0-D3(BJ)": 68.6, "r²SCAN-D4": 63.4, "LC-ωPBE-D3(BJ)": 64.9, "ωB97M-V in C-PCM": 72.8}, "range_over_the_methods_kJ_per_mol": 9.8, "that_range_as_percent_of_ωB97M-V's_barrier": 16, "by_ωB97M-V_it_runs": "from the separate reactants to saddle 1", "its_parts_by_ωB97M-V_kJ_per_mol": {"energy_in_a_vacuum": -7.3, "the_continuum": 0.7, "zero_point_energy": 8.3, "thermal_enthalpy": -1.2, "minus_T_times_entropy": 62.3}, "the_same_rise_by_the_structures'_B3LYP-D4_kJ_per_mol": 74.2}, "rates": [{"celsius": 25, "barrier_by_ωB97M-V_kJ_per_mol": 63.0, "log10_of_the_rate_per_second_with_1_mol_per_L_of_etchant_with_its_parts_together": {"ωB97M-V": 1.8, "PBE0-D3(BJ)": 0.8, "r²SCAN-D4": 1.7, "LC-ωPBE-D3(BJ)": 1.4, "ωB97M-V in C-PCM": 0.0}}, {"celsius": 80, "barrier_by_ωB97M-V_kJ_per_mol": 74.2, "log10_of_the_rate_per_second_with_1_mol_per_L_of_etchant_with_its_parts_together": {"ωB97M-V": 1.9, "PBE0-D3(BJ)": 1.1, "r²SCAN-D4": 1.9, "LC-ωPBE-D3(BJ)": 1.6, "ωB97M-V in C-PCM": 0.4}}], "net_reaction": {"about": "That bond's reaction with the neutral reagent, between separate molecules in the continuum with no explicit water, each at 1 mol/L but for water, which is pure. Against eight measured equilibria, ωB97M-V's net reactions are 28 kJ/mol (109%) too favourable for the four in which HF replaces a borate's OH, and 6 (47%) off on average for the rest. Against the NBS tables (Wagman et al., J. Phys. Chem. Ref. Data 11, Suppl. 2, 1982), ωB97M-V in SMD hydrates a lone HF 14 kJ/mol (43%) too weakly, and a water 4 kJ/mol (16%) too strongly, which by itself makes the side with HF too high.", "smiles": "F + [SiH3]O[Si]([SiH3])(O[SiH3])O[SiH3] >> F[Si]([SiH3])(O[SiH3])O[SiH3] + O[SiH3]", "free_energy_at_25_C_kJ_per_mol": {"ωB97M-V": -27.3, "PBE0-D3(BJ)": -24.1, "r²SCAN-D4": -29.9, "LC-ωPBE-D3(BJ)": -22.3, "CCSD(T)": -25.4, "ωB97M-V in C-PCM": -24.5}, "energy_without_thermal_terms_by_ωB97M-V_kJ_per_mol": -21.3}, "other_saddles_or_held_points": {"about": "These are the structures' own B3LYP-D4 energies, with no thermal terms, above the reactants' complex. None is on the paths above.", "list": [{"between": ["intermediate 2", "an adduct"], "is_a_saddle": true, "energy_kJ_per_mol": 33.6, "changing_bonds_ang": ["O–H 1.26", "O–H 1.17"]}, {"between": ["the reactants' complex", "an adduct"], "is_a_saddle": true, "energy_kJ_per_mol": 38.9, "changing_bonds_ang": ["Si–F 2.10", "F–H 1.31", "O–H 1.08", "O–H 1.08", "O–H 1.40"]}]}, "starts_in_the_search": 10269, "series": ["Si(OSiH₃)₂R–OSiH₃, in which what changes is the group R on the centre", "Si(OSiH₃)₂(SiH₃)–OSiH₃ with each etchant"], "structures_ang": {"the separate cluster": ["Si -0.172 -2.527 1.183", "O -0.719 -0.987 0.946", "Si -0.663 0.333 -0.017", "Si -2.732 1.400 -0.045", "O -0.246 -0.140 -1.525", "Si 0.985 -0.308 -2.612", "O 0.492 1.341 0.549", "Si 1.853 1.470 1.474", "H -1.317 -3.462 1.093", "H 0.439 -2.609 2.529", "H 0.837 -2.865 0.150", "H -2.665 2.615 -0.897", "H -3.118 1.797 1.334", "H -3.767 0.484 -0.592", "H 2.266 0.104 -1.988", "H 0.702 0.543 -3.791", "H 1.062 -1.728 -3.026", "H 2.901 2.148 0.678", "H 2.318 0.120 1.874", "H 1.544 2.272 2.681"], "the reactants' complex": ["Si 2.774 -0.410 -1.610", "O 1.384 -0.570 -0.703", "Si -0.096 -1.288 -0.757", "Si -0.267 -2.844 -2.491", "O -1.191 -0.074 -0.949", "Si -2.784 0.223 -0.553", "O -0.379 -1.972 0.689", "Si 0.172 -2.697 2.066", "F -1.788 3.052 1.842", "O 1.409 1.087 1.590", "O 0.402 3.178 0.426", "O -0.098 2.374 -1.916", "O -0.969 1.090 2.933", "H 2.914 -1.597 -2.484", "H 3.905 -0.312 -0.664", "H 2.673 0.820 -2.427", "H 0.683 -3.962 -2.263", "H 0.040 -2.194 -3.791", "H -1.654 -3.373 -2.520", "H -2.980 0.025 0.900", "H -3.652 -0.707 -1.310", "H -3.063 1.622 -0.936", "H -0.003 -4.163 1.942", "H -0.625 -2.186 3.203", "H 1.605 -2.373 2.259", "H -1.483 2.180 2.335", "H -0.478 3.250 0.896", "H 1.524 0.429 0.872", "H 2.250 1.120 2.073", "H 0.215 2.875 -0.556", "H 0.888 2.410 0.885", "H 0.704 2.279 -2.455", "H -0.424 1.463 -1.762", "H -0.094 0.935 2.496", "H -1.513 0.309 2.741"], "saddle 1": ["Si -0.171 -3.926 0.403", "O 0.148 -2.491 -0.342", "Si 0.358 -0.897 0.050", "Si 2.440 -0.083 0.742", "O 0.663 -0.545 -1.740", "Si 0.699 -1.683 -2.968", "O -0.988 0.053 0.086", "Si -2.391 0.417 -0.680", "F 0.084 -1.305 1.821", "O 0.819 1.802 -2.293", "O -0.744 0.483 3.349", "O 0.935 3.119 -0.072", "O -0.883 2.664 2.053", "H 0.884 -4.256 1.390", "H -1.490 -3.889 1.079", "H -0.193 -4.961 -0.657", "H 3.193 0.641 -0.314", "H 3.268 -1.247 1.168", "H 2.301 0.815 1.919", "H 1.002 -0.907 -4.195", "H 1.769 -2.677 -2.739", "H -0.611 -2.350 -3.128", "H -2.953 1.628 -0.036", "H -2.162 0.689 -2.121", "H -3.352 -0.706 -0.547", "H -1.781 2.795 1.702", "H 0.026 2.064 -2.790", "H 0.740 0.638 -2.033", "H 0.821 2.343 -1.430", "H -0.820 1.373 2.816", "H -0.428 -0.262 2.722", "H 0.278 2.921 0.632", "H 0.908 4.081 -0.186", "H -0.738 3.411 2.659", "H -1.631 0.248 3.680"], "intermediate 1": ["Si -2.359 0.530 -0.063", "O -0.779 0.854 -0.531", "Si 0.796 1.269 0.800", "Si 0.552 3.417 -0.074", "O -0.268 0.666 1.897", "Si -0.349 0.305 3.505", "O 1.625 0.105 -0.068", "Si 3.265 -0.062 -0.353", "F 2.052 1.586 1.881", "O -0.144 0.517 -3.000", "O -1.064 -2.084 -2.735", "O 0.411 -2.191 -0.608", "O -0.809 -3.079 1.435", "H -2.464 -0.782 0.607", "H -2.832 1.611 0.824", "H -3.154 0.510 -1.314", "H -0.821 3.908 0.215", "H 0.730 3.373 -1.549", "H 1.527 4.387 0.490", "H 0.652 -0.734 3.848", "H -1.713 -0.210 3.763", "H -0.107 1.518 4.321", "H 3.937 -0.648 0.827", "H 3.842 1.264 -0.670", "H 3.388 -0.973 -1.511", "H -0.534 0.770 -1.518", "H 0.779 -1.276 -0.430", "H -0.472 -0.402 -3.125", "H -0.648 1.062 -3.623", "H -0.872 -2.803 -3.360", "H -2.023 -2.118 -2.586", "H -0.104 -2.518 0.227", "H -0.207 -2.158 -1.417", "H -1.587 -2.547 1.671", "H -0.243 -3.068 2.225"], "intermediate 2": ["Si -0.986 3.044 0.750", "O -0.632 1.475 0.289", "Si -1.451 0.451 -0.749", "Si -1.401 0.840 -3.048", "O -1.721 -1.052 -0.145", "Si -2.916 -1.926 0.584", "O 0.459 -0.354 -1.133", "Si 0.830 -1.990 -1.100", "F -2.978 1.090 -0.426", "O 0.215 -1.683 3.050", "O 2.392 1.334 -1.324", "O 3.473 0.137 0.929", "O 1.126 0.436 1.983", "H -2.035 3.050 1.794", "H -1.433 3.811 -0.434", "H 0.270 3.605 1.291", "H -0.228 1.690 -3.380", "H -2.628 1.514 -3.547", "H -1.254 -0.457 -3.759", "H -4.119 -1.979 -0.279", "H -3.266 -1.323 1.892", "H -2.385 -3.293 0.791", "H 0.796 -2.524 0.277", "H 2.206 -2.106 -1.639", "H -0.120 -2.718 -1.965", "H 1.217 0.317 -1.259", "H -0.687 -1.557 3.388", "H 0.747 -0.439 2.383", "H 0.152 -2.422 2.422", "H 2.955 1.011 -0.586", "H 2.930 1.239 -2.126", "H 4.182 0.518 1.473", "H 3.743 -0.780 0.755", "H 0.503 0.769 1.271", "H 2.044 0.272 1.578"], "saddle 2": ["Si -1.340 0.189 2.597", "O -0.764 0.138 1.021", "Si -1.482 0.755 -0.353", "Si -1.966 -0.660 -2.142", "O -1.190 2.354 -0.559", "Si -1.882 3.824 -0.253", "O 0.589 0.664 -1.207", "Si 1.595 1.995 -1.075", "F -3.027 0.886 0.290", "O 2.062 -2.142 3.221", "O 1.578 -1.363 -2.538", "O 0.947 -3.338 -0.678", "O 1.471 -1.336 0.877", "H -1.741 1.570 2.938", "H -0.210 -0.242 3.447", "H -2.479 -0.741 2.757", "H -1.498 -0.064 -3.417", "H -3.429 -0.899 -2.226", "H -1.283 -1.961 -1.932", "H -3.143 3.960 -1.020", "H -2.160 3.967 1.195", "H -0.913 4.856 -0.685", "H 1.209 3.064 -2.022", "H 2.961 1.521 -1.408", "H 1.570 2.499 0.314", "H 0.970 -0.139 -1.686", "H 1.537 -1.674 3.891", "H 1.249 -2.149 0.307", "H 2.988 -1.957 3.450", "H 2.540 -1.277 -2.620", "H 1.436 -2.166 -1.990", "H 0.008 -3.583 -0.727", "H 1.430 -4.161 -0.500", "H 1.701 -1.646 1.835", "H 0.663 -0.744 0.896"], "the products' complex": ["Si -1.912 1.414 1.528", "O -1.252 1.533 -0.003", "Si -1.434 0.881 -1.495", "Si 0.357 1.352 -2.919", "O -1.811 -0.679 -1.384", "Si -2.369 -2.200 -1.107", "O 1.210 -1.057 -0.184", "Si 1.703 -2.050 -1.423", "F -2.742 1.611 -2.129", "O 1.130 3.147 0.398", "O 1.476 0.148 3.275", "O 0.051 -1.916 2.073", "O 2.315 0.946 1.000", "H -3.148 2.226 1.585", "H -2.222 -0.004 1.814", "H -0.905 1.935 2.475", "H 0.406 2.819 -3.143", "H 0.125 0.659 -4.210", "H 1.640 0.905 -2.330", "H -1.219 -3.083 -0.812", "H -3.073 -2.679 -2.318", "H -3.295 -2.181 0.049", "H 1.734 -3.456 -0.953", "H 3.054 -1.605 -1.831", "H 0.779 -1.931 -2.576", "H 0.713 -1.435 0.591", "H 1.484 3.634 -0.362", "H 0.242 2.845 0.130", "H 2.004 0.708 1.956", "H 0.902 -0.596 2.975", "H 0.878 0.780 3.704", "H 0.301 -2.818 2.331", "H -0.918 -1.891 2.140", "H 1.876 1.832 0.733", "H 1.920 0.206 0.424"]}, "run_times": ["search by a learned potential (OrbMol-v2) plus a model of solvation (35 atoms): 795 s on 32 vCPUs (AMD EPYC).", "convergence of saddles, with the descents to their ends, by B3LYP-D4 in C-PCM water, in PySCF, 6 runs (35 atoms): 716 to 2,450 s each on 16 vCPUs (AMD EPYC).", "relaxation of the lowest candidates by B3LYP-D4 in C-PCM water, in PySCF, 5 runs (35 atoms): 893 to 1,302 s each on 16 vCPUs (AMD EPYC, Intel Xeon).", "vibrations by B3LYP-D4 in C-PCM water, in PySCF, 7 runs (35 atoms): 1,164 to 1,935 s each on 32 vCPUs (AMD EPYC, Intel Xeon).", "def2-TZVPD single points in PySCF, in four functionals in SMD water, and in ωB97M-V also in C-PCM and a vacuum, 9 runs (35 atoms): 834 to 1,923 s each on 8 vCPUs (AMD EPYC, Intel Xeon).", "search by a learned potential (OrbMol-v2) plus a model of solvation, 4 runs (15 to 20 atoms): 107 to 392 s each on 16 vCPUs (AMD EPYC, Intel Xeon).", "relaxation of the lowest candidates by B3LYP-D4 in C-PCM water, in PySCF, 2 runs (16 to 20 atoms): 257 to 324 s each on 8 vCPUs (AMD EPYC).", "vibrations by B3LYP-D4 in C-PCM water, in PySCF, 2 runs (16 to 20 atoms): 166 to 345 s each on 16 vCPUs (AMD EPYC).", "relaxation of the lowest candidates by B3LYP-D4 in C-PCM water, in PySCF, 7 runs (2 to 15 atoms): 12 to 165 s each on 4 vCPUs (AMD EPYC, Intel Xeon).", "vibrations by B3LYP-D4 in C-PCM water, in PySCF, 3 runs (2 to 15 atoms): 7 to 311 s each on 4 vCPUs (AMD EPYC).", "search by a learned potential (OrbMol-v2) plus a model of solvation, 2 runs (2 to 6 atoms): 11 to 18 s each on 4 vCPUs (AMD EPYC).", "def2-TZVPD single points in PySCF, in four functionals in SMD water, and in ωB97M-V also in C-PCM and a vacuum, 5 runs (2 to 20 atoms): 11 to 338 s each on 4 vCPUs (AMD EPYC)."]}